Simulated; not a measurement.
{"step": "Al(CH3CH(CH2)CH3)2(Me-amd)* → Al(CH3CH(CH2)CH3)(Me-amd)* + CH3CH(CH2)CH3*", "abbreviations": {"CH3CH(CH2)CH3": "isobutyl, C4H9", "Me-amd": "N,N'-dimethylacetamidinate, C4H9N2"}, "face": "θ-CuAl₂(101)", "about": "Part of a network of reactions for the thermal atomic layer deposition of CuAl2 on itself. The slab was cut from the crystal at rev-vdW-DF2's lattice (a = 6.044, c = 4.870 Å), and is 6.3 Å thick, with its lowest 42% of atoms held and Al and Cu outermost. In rev-vdW-DF2 its surface energy is 20% above that of the lowest face that was tried, (001), at chemical potentials midway between those of the film's equilibria with its two neighbouring solids. In rev-vdW-DF2's tests of this slab with Cl, CO and an adatom, a finer k-mesh than the energies' moved an energy of adsorption by up to 0.03 eV (2.5%), a wider cell (where the site was the same) by 0.01 eV (1.1%), and more held layers by 0.11 eV (10.4%), where the percentages are of those energies' mean size. By rev-vdW-DF2's static energies this ending would take up more Al even at the film's Al-poor limit, so a lone fragment here binds to a face that would probably be partly covered. The film is taken to be this form of the crystal, though it may grow in another, or be amorphous.", "method": "Plane-wave PAW DFT in our DFT code. rev-vdW-DF2 made the structures and vibrations, from starts that learned potentials proposed, and r²SCAN+rVV10, optB88-vdW and RPBE are single points on those structures. optB88-vdW is close kin to rev-vdW-DF2, so their agreement shows little, and RPBE has no dispersion, so it binds large fragments too weakly. A star marks what is adsorbed. Each fragment is alone in its cell on a clean face, where a film that grows is crowded and rough. Energies are electronic, with no zero-point energy unless they say so. The slab is Al64Cu32, with its lowest 40 atoms held, in a cell of 1.88 nm² by 25 Å, with a dipole correction. Its k-mesh is 2×2 shifted for structures and 2×2 shifted for energies, which are extrapolated from a Gaussian smearing of 0.2 eV. Each energy had a search for lower electronic states. rev-vdW-DF2's also tested for a magnet, and the other methods have spin only where it found one. Wavenumbers are with the slab held still, so by the reduced mass the stretch of a bond to one of its atoms is too low, by up to about half where that atom is much the lighter. Reactants and products are each at their lowest found, and apart, from runs that aren't among those timed here. Free molecules and solids were relaxed in rev-vdW-DF2 too, in cells and meshes of their own, and each method has one cutoff for them and the slab. Atoms count as bonded within 1.22 times the sum of their covalent radii plus 0.1 Å, and hollows of different stacking aren't told apart.", "search": "The learned potential PET-MAD began 18 scans and 40 guesses with the bonds half made, and refined the lowest, which it also tried at 24 other places. Another learned potential climbed from 32 copies of the lowest tops. DFT tried 4 of the lowest paths, and a lower one may exist. Moves between sites and conformers are taken to be faster than the step. One calculator jumped between all these structures, which is the likely cause of any warning on its trajectory's energy.", "known_errors": ["Against 15 barriers of small molecules on Ru, Rh, Ir and NiAl, derived from measurements (three are those of functionals that match molecular beams, one of them RPBE), the mean absolute error was 0.41 eV (46% of the mean size) in rev-vdW-DF2, 0.50 (55%) in r²SCAN+rVV10, 0.35 (39%) in optB88-vdW and 0.16 (18%) in RPBE. On average rev-vdW-DF2 put the 7 from the gas 0.56 eV (77%) too low, the 5 splittings on the surface 0.29 eV (31%) too low and the 3 recombinations 0.28 eV (22%) too high. In rev-vdW-DF2, 29 differences between them of over 0.2 eV (0.87 on average) were 58% off, and 86% had the right sign. So rev-vdW-DF2 missed our pass mark (0.2 eV and 25%, with differences under 50% off and 85% right in sign). RPBE met it. Trends between faces are barely tested. No measured case had a halogen, a precursor or a large ligand, or was on Mo or a silicide.", "In all 26 whole reactions that were checked against tabulated enthalpies (of metal halides, carbonyls and RuO₄), all four methods put the way from the gaseous precursor to the film too far uphill, by a mean 1.6 to 1.9 eV a molecule (47% to 57% of the mean size). Their spread doesn't show this error, and how it's shared among the steps is unknown.", "A random 162 steps were searched again on PET-MAD alone, about three times as hard and from another seed. In rev-vdW-DF2 its top was over 0.1 eV lower (about 14% of a typical barrier) in 24, and that much higher in 11. Only 10 of the lower ones were converged saddles that lead to the products, and those were at most 0.5 eV lower.", "As a test of the program alone, VASP made r²SCAN+rVV10 single points on the same structures for 1099 steps of smaller fragments without spin. Its barriers differed from our DFT code's by a mean 0.004 eV (0.6% of their mean size), and by at most 0.03."], "outcome": "The top is a saddle that was converged on DFT's forces, with a negative curvature along its mode. DFT relaxations from its two sides gave the structures before and after it. Those could stop at 0.05 eV/Å, so either may be a shelf and no true minimum.", "top_above_the_reactants_eV": {"rev-vdW-DF2": 0.37, "r²SCAN+rVV10": 0.28, "optB88-vdW": 0.39, "RPBE": 0.32, "range": "0.11 eV, 32% of their mean size (0.11 eV without RPBE)"}, "top_above_the_free_molecule_eV": {"rev-vdW-DF2": -1.22, "r²SCAN+rVV10": -1.51, "optB88-vdW": -1.34, "RPBE": 0.64, "range": "2.15 eV, 183% of their mean size (0.29 eV without RPBE)", "signs": "differ, but only by RPBE's"}, "reaction_energy_eV": {"rev-vdW-DF2": -0.27, "r²SCAN+rVV10": -0.48, "optB88-vdW": -0.18, "RPBE": -0.55, "range": "0.37 eV, 100% of their mean size (0.30 eV without RPBE)", "signs": "agree"}, "rates": {"about": "By transition-state theory, at kT/h over the highest in free energy of the top and the two sides, with no tunnelling, diffusion or count of equivalent paths. Where two fragments meet, a constant is per site, and is to be multiplied by both coverages. The adsorbate's atoms vibrate harmonically on a rigid slab, with imaginary modes and those under 50 cm⁻¹ raised to that, which understates the entropy of what is loosely bound.", "°C": [200, 300, 400], "forward": {"rev-vdW-DF2_zero_point_change_to_the_top_eV": 0.0, "rev-vdW-DF2_prefactor_over_the_top_at_300_°C_per_s": "3.2e+12", "log10_rate_constant_per_s": {"rev-vdW-DF2": [8.6, 9.3, 9.8], "r²SCAN+rVV10": [9.5, 10.1, 10.4], "optB88-vdW": [8.3, 9.0, 9.6], "RPBE": [9.1, 9.7, 10.1], "range": [1.2, 1.1, 0.8], "range_without_RPBE": [1.2, 1.1, 0.8]}}, "backward": {"rev-vdW-DF2_zero_point_change_to_the_top_eV": 0.03, "rev-vdW-DF2_prefactor_over_the_top_at_300_°C_per_s": "1.1e+11", "log10_rate_constant_per_s": {"rev-vdW-DF2": [3.9, 5.2, 6.0], "r²SCAN+rVV10": [2.7, 4.1, 5.1], "optB88-vdW": [4.6, 5.7, 6.4], "RPBE": [1.4, 3.1, 4.2], "range": [3.2, 2.6, 2.2], "range_without_RPBE": [1.9, 1.6, 1.3]}}, "from_the_gas": {"about": "Of an ideal gas that is trapped at every collision, and then either leaves or takes this step, on 15 sites a nm².", "collisions_per_site_and_s_at_10_Pa": [5400.0, 4900.0, 4500.0], "log10_chance_per_collision": {"rev-vdW-DF2": [0.0, 0.0, 0.0], "r²SCAN+rVV10": [0.0, 0.0, 0.0], "optB88-vdW": [0.0, 0.0, 0.0], "RPBE": [-15.2, -13.8, -12.8], "range": [15.2, 13.8, 12.8], "range_without_RPBE": [0.0, 0.0, 0.0]}}}, "in_rev-vdW-DF2": {"apart": {"Al(CH3CH(CH2)CH3)2(Me-amd)*": "Al to 1 Cu; N to 1 Al", "Al(CH3CH(CH2)CH3)(Me-amd)*": "Al to 1 Al and 1 Cu; N to 1 Al", "CH3CH(CH2)CH3*": "C to 1 Al"}, "along_the_path": {"before": {"eV_against_the_top_on_the_structures_mesh": -0.34, "parting_Al1–C15_Å": 2.01, "bonded": "Al to 1 Cu; N to 1 Al"}, "top": {"eV_against_the_top_on_the_structures_mesh": 0.0, "parting_Al1–C15_Å": 2.17, "bonded": "Al to 1 Al and 1 Cu; C to 1 Al; N to 1 Al"}, "after": {"eV_against_the_top_on_the_structures_mesh": -0.26, "parting_Al1–C15_Å": 3.23, "bonded": "Al to 1 Al and 1 Cu; C to 1 Al; N to 1 Al"}}, "at_the_top": {"bonds_to_the_slab_Å": {"Al1–Cu(s)": [2.43], "Al1–Al(s)": [2.76], "C15–Al(s)": [2.42], "N32–Al(s)": [1.95]}, "own_bonds_Å": {"Al1–C2": 1.99, "C2–C5": 1.54, "C5–C7": 1.53, "C5–C11": 1.53, "Al1–C15": 2.17, "C15–C18": 1.54, "C18–C20": 1.53, "C18–C24": 1.53, "C28–N32": 1.47, "N32–C33": 1.36, "C33–C34": 1.5, "Al1–N38": 1.96, "C33–N38": 1.33, "N38–C39": 1.47}, "bader_charge_e": -0.28, "bader_charges_e": {"Al1": 2.16, "C2": -0.66, "C5": 0.09, "C7": 0.02, "C11": 0.02, "C15": -0.78, "C18": 0.07, "C20": 0.02, "C24": 0.01, "C28": 0.3, "N32": -1.36, "C33": 1.0, "C34": 0.01, "N38": -1.35, "C39": 0.32}, "work_function_eV": {"clean": 4.58, "with_it": 3.79}, "d_band_centre_of_the_bonded_atoms_when_clean_eV": -3.3, "largest_move_of_a_slab_atom_Å": 0.26, "wavenumbers_cm-1": "59i 25 39 46 54 58 67 68 86 93 108 114 124 129 150 165 171 186 215 227 238 248 250 255 267 277 286 295 341 352 370 381 389 400 416 423 491 513 553 566 613 645 657 787 809 821 897 899 927 929 941 945 961 982 993 1007 1026 1039 1056 1083 1087 1105 1126 1144 1146 1147 1160 1164 1188 1195 1292 1296 1310 1314 1341 1342 1345 1351 1361 1362 1372 1382 1390 1407 1416 1426 1433 1435 1436 1437 1440 1443 1446 1448 1449 1451 1453 1456 1505 2797 2809 2877 2887 2900 2901 2912 2917 2920 2921 2923 2928 2935 2967 2980 2982 2983 2986 2990 2994 2995 2997 2998 3002 3005 3036 3076", "structure_Å": "Al1 0.00 0.00 1.95; C2 1.77 -0.23 2.83; H3 2.20 -1.20 2.51; H4 2.43 0.53 2.36; C5 1.90 -0.11 4.36; H6 1.35 0.79 4.70; C7 1.31 -1.31 5.09; H8 1.42 -1.22 6.18; H9 0.23 -1.43 4.87; H10 1.82 -2.24 4.78; C11 3.37 0.08 4.76; H12 3.49 0.18 5.85; H13 3.80 0.97 4.28; H14 3.97 -0.79 4.43; C15 -0.77 1.93 2.58; H16 -1.86 2.08 2.43; H17 -0.74 1.34 3.53; C18 -0.13 3.29 2.92; H19 -0.40 3.99 2.10; C20 -0.73 3.88 4.20; H21 -0.48 3.25 5.08; H22 -0.33 4.89 4.40; H23 -1.82 3.95 4.13; C24 1.40 3.26 2.98; H25 1.76 2.64 3.81; H26 1.80 4.28 3.13; H27 1.83 2.87 2.05; C28 0.74 -4.14 2.51; H29 1.74 -4.16 2.05; H30 0.26 -5.12 2.30; H31 0.88 -4.04 3.60; N32 -0.01 -2.99 1.98; C33 -1.04 -2.52 2.73; C34 -1.86 -3.45 3.59; H35 -1.42 -4.45 3.64; H36 -2.86 -3.55 3.14; H37 -1.99 -3.05 4.60; N38 -1.34 -1.23 2.66; C39 -2.62 -0.77 3.23; H40 -2.57 -0.71 4.33; H41 -2.86 0.22 2.84; H42 -3.45 -1.44 2.96; Cu(s) -0.38 -0.36 -0.43; Al(s) -0.60 2.03 0.18; Al(s) 0.02 -2.69 0.06"}}, "notes": ["Whatever has over nine atoms other than H is in a wider cell than the rest. Each energy is taken against its own cell's clean slab.", "In RPBE the reactant lies above the free molecule at this structure, so that method's rates here mean little.", "No barrier was sought between the gas and its adsorbed state."], "run_times": ["a search for a fragment's poses with the learned potential PET-MAD (138 atoms): 1,999 s on 16 vCPUs (AMD EPYC).", "a search for a step's saddles with the learned potential PET-MAD (138 atoms): 2,904 s on 16 vCPUs (Intel Xeon).", "rev-vdW-DF2 search for a saddle and its ends in our DFT code, with the learned potential PET-MAD choosing the steps, 2 runs (138 atoms): 962 to 3,598 s each on 16 vCPUs (AMD EPYC, Intel Xeon).", "rev-vdW-DF2 relaxation of a slab in our DFT code (96 atoms): 142 s on 16 vCPUs (Intel Xeon).", "rev-vdW-DF2 single point on a slab in our DFT code, with a search for lower electronic states, 3 runs (96 to 138 atoms): 40 to 204 s each on 16 vCPUs (Intel Xeon).", "r²SCAN+rVV10 single point on a slab in our DFT code, with a search for lower electronic states, 2 runs (96 to 138 atoms): 136 to 297 s each on 16 vCPUs (Intel Xeon).", "optB88-vdW single point on a slab in our DFT code, with a search for lower electronic states, 2 runs (96 to 138 atoms): 31 to 49 s each on 16 vCPUs (AMD EPYC).", "RPBE single point on a slab in our DFT code, with a search for lower electronic states, 2 runs (96 to 138 atoms): 27 to 60 s each on 16 vCPUs (AMD EPYC, Intel Xeon).", "searches for saddles and their ends with a learned potential, and not DFT (138 atoms): 34 s on one shared H100.", "rev-vdW-DF2 force constants of an adsorbate by finite differences in our DFT code, 7 runs (138 atoms): 834 to 2,998 s each on 16 vCPUs (AMD EPYC, Intel Xeon)."]}